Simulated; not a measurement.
{"formula": "Ba3In2(PO4)4", "space_group": "P2_1/c", "property": "surface energy and band edges", "of": {"face": "(0 0 1)", "terminations": ["BaO2 (out of BaO4), with Ba at 0.54 Å beneath it as cut", "2 O (out of BaO4), with Ba at 0.55 Å, O at 0.89 Å, P at 1.17 Å, P at 1.52 Å, O at 1.61 Å, O at 1.77 Å, O at 1.85 Å, InO2 at 1.98 Å, InO2 at 2.23 Å, O at 2.36 Å, O at 2.45 Å, O at 2.61 Å, P at 2.70 Å, P at 3.04 Å, O at 3.32 Å, Ba at 3.67 Å and BaO4 at 4.19 Å beneath it as cut"]}, "method": {"name": "r²SCAN on a slab", "program": "dft"}, "notes": ["The cut isn't flat, but goes round some atoms.", "The cut breaks 10.6 Ba–O (2.72 to 2.88 Å) and 4.7 In–O (2.15 Å) bonds per nm², for the two new faces together.", "The slab's two sides differ, so its energy and stress are their means, and any pair of numbers is in the order of the terminations.", "The slab is bare and stoichiometric. A learned potential (PET-OMat) chose its cut.", "The remaining notes are on the crystal's structure and ground state.", "The gap in r²SCAN is typically 20 to 30% too narrow, by our tests."], "caution": "Some of these results are doubtful; see the notes after them.", "structure": {"cell": {"a": 8.781, "b": 9.673, "c": 9.177, "beta": 114.71}, "sites": [["Ba", "2a", 0, 0, 0], ["Ba", "4e", 0.2705, 0.1823, 0.4373], ["In", "4e", 0.2593, 0.6292, 0.2601], ["P", "4e", 0.0432, 0.6308, 0.8623], ["P", "4e", 0.4157, 0.5855, 0.679], ["O", "4e", 0.0356, -0.0085, 0.7193], ["O", "4e", 0.0849, 0.7039, 0.733], ["O", "4e", 0.081, 0.221, 0.6046], ["O", "4e", 0.2019, 0.5918, 0.0118], ["O", "4e", 0.2942, 0.623, 0.5063], ["O", "4e", 0.341, 0.0366, 0.232], ["O", "4e", 0.4068, 0.0554, 0.8098], ["O", "4e", 0.4396, 0.7131, 0.7908]], "relaxed_in": "r²SCAN", "starting_structure": "a calculated one from the Materials Project", "slab": {"atoms": 150, "thickness_A": 25.0, "surface_cell": {"a": 8.78, "b": 9.67, "gamma": 90.0}}}, "values": {"mean_surface_energy_J_per_m2": null, "ionisation_energy_eV": null, "electron_affinity_eV": null}, "ground_state": {"method": "r²SCAN", "program": "dft", "energy_above_hull_meV_per_atom": 0, "magnetic_order": "none"}, "notes_on_the_results": {"notes": ["As cut, the slab has an electric field inside, from a polar cut or from charge that passes between its sides, and it wasn't relaxed. Another termination of this face needn't have one. Such a field tilts a slab's levels, and makes its energy depend on its thickness. So its figures are unreliable, and none is given as a value."], "on_the_method": {"known_error": "None applies, since it gives no value."}}, "run_times": {"this_property": ["The learned potential PET-OMat, first guess at the structure, which DFT may not use (50 atoms): 26 s on 4 vCPUs (AMD EPYC).", "The learned potential PET-OMat, screening and relaxations of candidate slabs, 4 runs: from 3.2 min (at most 128 atoms, 1 face) to 15 min (at most 200 atoms, 7 faces) on 16 vCPUs, summing to 32 min.", "r²SCAN relaxation in a fixed cell, 5 runs (4 k-points, cell with vacuum): from 59 s (100 atoms, 9 steps) to 2.2 min (150 atoms, 7 steps) on 16 vCPUs (AMD EPYC), summing to 8.2 min.", "r²SCAN single point, 13 runs: from 11 s (50 atoms, 3×3×3 k-mesh) to 12 min (150 atoms, 42 k-points, cell with vacuum) on 16 vCPUs, summing to 27 min.", "r²SCAN single point with band energies, 3 runs: from 12 s (50 atoms, 20 k-points, bands at 1 k-point) to 4.7 min (150 atoms, 9 k-points, bands at 17 k-points, cell with vacuum) on 16 vCPUs (AMD EPYC), summing to 7.5 min.", "r²SCAN single point with band energies (50 atoms, 8 k-points, bands at 1 k-point): 22 s on 4 vCPUs (AMD EPYC).", "HSE06 single point (50 atoms, 8 k-points): 20 s on 32 vCPUs (AMD EPYC).", "HSE06 single point, 2 runs (100 atoms, 4 k-points, cell with vacuum): 2.5 to 3.0 min each on 16 vCPUs (AMD EPYC).", "Together these used 22 vCPU-hours.", "These runs were for 4 cuts of its faces together."]}}